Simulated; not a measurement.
{"formula": "CoRhPd2As2", "space_group": "P-4m2", "property": "electric field gradients and quadrupole couplings", "method": {"name": "r²SCAN", "program": "dft", "known_error": "In our tests on 74 crystals, 83 quadrupole couplings of various elements lay typically 10% from the measured ones, and within 25% four times in five, though small ones can be far off."}, "notes": ["The gradients are for atoms at rest. Vzz is the tensor's principal value of largest size. A coupling is the size of eQVzz/h, for the isotope's tabulated quadrupole moment Q (Stone, IAEA, INDC(NDS)-0833, 2021).", "The remaining notes are on the crystal's structure and ground state.", "r²SCAN puts the magnetic metals Cr, Fe and Co too low in energy beside many of their compounds, so one that has been made can seem unstable, most of all where that element is among its competing phases."], "caution": "Some of these results are doubtful; see the notes after them.", "structure": {"cell": {"a": 3.779, "c": 6.153}, "sites": [["Co", "1a", 0, 0, 0], ["Rh", "1b", 0.5, 0.5, 0], ["Pd", "2g", 0, 0.5, 0.3686], ["As", "2g", 0, 0.5, 0.7624]], "relaxed_in": "r²SCAN", "starting_structure": "a calculated one from the Open Quantum Materials Database"}, "values": {"sites": {"Co": {"Vzz_1e21_V_per_m2": -0.87, "asymmetry": 0.0, "isotope": "59Co", "quadrupole_coupling_size_MHz": 8.87, "highest_NQR_line_MHz": 1.9}, "Rh": {"Vzz_1e21_V_per_m2": 1.3, "asymmetry": 0.0}, "Pd": {"Vzz_1e21_V_per_m2": null}, "As": {"Vzz_1e21_V_per_m2": -6.71, "asymmetry": 0.04, "Vzz_axis": "along c (towards a neighbouring Pd)", "isotope": "75As", "quadrupole_coupling_size_MHz": 50.4, "highest_NQR_line_MHz": 25.2}}}, "ground_state": {"method": "r²SCAN", "program": "dft", "energy_above_hull_meV_per_atom": 25, "magnetic_order": "none"}, "notes_on_the_results": {"notes": ["In 10²¹ V/m², Vzz comes out as −3.42 (asymmetry 0.12) at Pd. That isn't given as a value, since it's what is left of large parts that cancel, on which our codes have disagreed.", "By Löwdin's projections, As's p orbital along the axis of Vzz holds 1.22 electrons, and the two across it 1.16 each on average. These counts move charge from anions to cations, so they compare only between sites with like neighbours, and to about 0.03 electron. In our tests an imbalance of under 0.2 electron followed the gradient poorly.", "At Co and Rh, a coarser mesh of k-points may change the gradient by up to a quarter, or by 0.04 × 10²¹ V/m² where it is small."]}, "run_times": {"this_property": ["r²SCAN single point with electric field gradients (6 atoms, 4,356 k-points): 23 s on 16 vCPUs (AMD EPYC).", "r²SCAN single point with electric field gradients (6 atoms, 2,016 k-points): 35 s on 4 vCPUs (AMD EPYC).", "r²SCAN single point (6 atoms, 968 k-points): 29 s on 4 vCPUs (AMD EPYC).", "Together these used 10 vCPU-minutes."]}}